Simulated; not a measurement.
{"formula": "Mg2MnTeO6", "space_group": "R3", "property": "band gap and magnetic moments under pressure", "method": {"name": "r²SCAN+U (U = 1.7 eV on Mn), from cells of slightly less and more volume with the shape and atoms relaxed, at 0 K", "program": "dft", "known_error": "In our tests of r²SCAN on nine mostly stiff crystals without moments, the gap's dE/d ln V was on average 1.0 eV from the measured one and its dE/dP 7 meV per GPa, though a soft crystal's error per GPa can be many times that, and those tests say nothing of a magnet's slopes."}, "notes": ["The slopes leave out spin–orbit coupling, which can change them.", "The remaining notes are on the crystal's structure and ground state.", "In our tests on oxides of divalent Mn or Ni, the gap in r²SCAN with a U was mostly too narrow, by up to 1.8 eV.", "r²SCAN+U can choose the wrong magnetic order, or give one to a crystal that really has none."], "caution": "Some of these results are doubtful; see the notes after them.", "structure": {"cell": {"a": 5.207, "c": 14.076}, "sites": [["Mg", "3a", 0, 0, 0], ["Mg", "3a", 0, 0, 0.4908], ["Mn", "3a", 0, 0, 0.212], ["Te", "3a", 0, 0, 0.6951], ["O", "9b", 0.0017, 0.3606, 0.4303], ["O", "9b", 0.01, 0.7178, 0.6059]], "relaxed_in": "r²SCAN+U (U = 1.7 eV on Mn)", "starting_structure": "a calculated one from the Alexandria database"}, "values": {"gap_slope_with_pressure_meV_per_GPa": 0.3, "gap_slope_with_log_volume_eV": -0.04, "least_direct_gap_slope_with_log_volume_eV": -0.04, "log_moment_slope_with_log_volume": 0.04, "hydrostatic_bulk_modulus_GPa": 149}, "ground_state": {"method": "r²SCAN+U", "program": "dft", "energy_above_hull_meV_per_atom": 20, "band_gap_eV": 2.09, "band_gap_with_spin_orbit_eV": 2.09, "magnetic_order": "antiferromagnetic"}, "notes_on_the_results": {"notes": ["With 2% less and more volume (steps of 0.02 in ln V), and the shape and atoms relaxed, in the same magnetic order, the pressure changes by +3.12 and −2.84 GPa, which is a bulk modulus of 149 GPa. Each 1% of volume changes a by 0.30% and c by 0.40%.", "The r²SCAN+U gap changes by +2 meV when squeezed and by +1 meV when stretched, so dE/d ln V is −0.04 eV and dE/dP is 0.3 meV per GPa. The two sides differ, so that slope is rough.", "The gap stays direct, so the least direct gap has nearly the same slope.", "The integral of the spin density's size, which is 0.50 μB per atom, changes by −0.09% when squeezed and by +0.09% when stretched, so d ln m/d ln V is 0.04.", "A slope of under 1 eV in the volume is within the method's error, so even its sign is unsure."]}, "run_times": {"this_property": ["r²SCAN+U relaxation in a fixed cell, 9 runs (20 atoms, 168 k-points, spin-polarised): from 41 s (4 steps) to 1.8 min (2 steps) on 16 vCPUs, summing to 9.5 min.", "r²SCAN+U single point with band energies, 3 runs (20 atoms, 168 k-points, spin-polarised): from 39 s (bands at 65 k-points) to 60 s (bands at 95 k-points) on 16 vCPUs (AMD EPYC), summing to 2.4 min.", "Together these used 3.2 vCPU-hours."]}}